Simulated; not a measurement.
{"formula": "O", "space_group": "Fmmm", "property": "magnetic ordering temperature, exchange couplings and magnons", "method": {"name": "r²SCAN linear response, with a classical Monte Carlo", "program": "The DFT code and UppASD 6.0.2", "known_error": "Our tests had too few crystals with such spins to give its error."}, "notes": ["The spins are turned slightly, with all the electrons free to relax, and the energy is mapped on E = −Σ J e·e over pairs of unit vectors, so a positive J favours parallel spins.", "The response is on a k-mesh of 441 points, with 52 empty bands and a smearing of 0.05 eV.", "The Curie–Weiss temperature is much rougher than an ordering temperature, and can have the wrong sign where couplings compete.", "With the same couplings, quantum spins S would have mean-field and Curie–Weiss temperatures (S + 1)/S times as large as these classical ones.", "The remaining notes are on the crystal's structure and ground state.", "Where the moments lie on non-metals, the gap in r²SCAN+rVV10 can be far narrower than a hybrid functional's.", "r²SCAN+rVV10 can choose the wrong magnetic order, or give one to a crystal that really has none."], "caution": "Some of these results are doubtful; see the notes after them.", "values": {"neel_temperature_K": null}, "structure": {"cell": {"a": 3.349, "b": 4.435, "c": 7.37}, "sites": [["O", "8i", 0, 0, 0.0818]], "relaxed_in": "r²SCAN+rVV10", "starting_structure": "a calculated one from the Materials Project"}, "ground_state": {"method": "r²SCAN+rVV10", "program": "dft", "energy_above_hull_meV_per_atom": 0, "magnetic_order": "antiferromagnetic"}, "notes_on_the_results": {"notes": ["None of the figures below is given as a value, since its spins lie on molecules or small clusters, whose atoms turn together, and the model takes each atom for a spin of its own.", "In this calculation it is an insulator. Its spins are O 0.92 μB, with what they induce around them.", "The chief couplings in meV, each with the first atom's number of such neighbours and how their spins lie: O–O +820.1 (1 at 1.21 Å, parallel), +1.0 (4 at 2.78 Å, opposed), +0.17 (2 at 2.99 Å, opposed), −19.8 (4 at 3.03 Å, opposed), +0.02 (2 at 3.33 Å, parallel), −2.2 (2 at 3.35 Å, parallel).", "All of one atom's couplings add up to: O +891 meV. In such a sum each counts as positive where it favours this order. The model fades them out between 7 and 14 Å, and each sum is of the faded ones, though the chief couplings are given whole. In the model, parallel spins lie 75 meV per spin above this order, with the structure held.", "This order isn't quite stable in the model, but cooling it in UppASD finds nothing that is lower by a thousandth of its energy.", "In a classical Monte Carlo (UppASD) it orders at 272 K, against 3450 K in mean field. In one direction its order has next to no stiffness, since its layers or chains are hardly coupled or since couplings cancel, and a lone layer or chain of such spins never quite orders. So the Monte Carlo's figure is only an estimate: the temperature at which the order spreads across the finite sample that was simulated, or across one of its layers. Whether and where the real crystal orders would depend on its anisotropy and on quantum fluctuations, which are left out. The Curie–Weiss temperature is +2870 K for these classical spins.", "Magnons, by UppASD's linear spin-wave theory without anisotropy: their band is 3710 meV wide, and long waves travel at 58 km/s in the fastest direction. The long waves' speed in the slowest direction couldn't be settled. The highest magnons lie above this calculation's gap of about 2.56 eV, though the theory assumes that they lie far below the electrons' own excitations. So their bandwidth may be far too high.", "The remaining notes are on the crystal's structure and ground state.", "The crystal's relaxation began in space group R-3m with 2 atoms in the primitive cell, and didn't keep that symmetry."]}, "run_times": {"this_property": ["r²SCAN single point (4 atoms, 256 k-points, spin-polarised, light settings): 5 s on 4 vCPUs (AMD EPYC).", "r²SCAN single point with exchange couplings (4 atoms, 441 k-points, spin-polarised): 3.1 min on 4 vCPUs (AMD EPYC).", "UppASD, classical Heisenberg Monte Carlo temperature scan with the model's ground state and spin waves (4 spins and 1,700 couplings per cell, supercells of some thousands of spins): 43 s on 16 vCPUs (AMD EPYC).", "Together these used 24 vCPU-minutes."]}}